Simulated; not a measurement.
{"formula": "CuInTe2", "space_group": "I-42d", "property": "relaxed structure and ground state", "method": {"name": "PBEsol", "program": "VASP 6.6.1", "in_general": "The crystal is relaxed with density functional theory in VASP, a plane-wave PAW code, using PBEsol, a GGA functional, with spin. DFT starts from a learned potential's guess (PET-MAD or PET-OMat) where that lies near the starting structure, and from the starting structure too where the guess goes far. A few collinear magnetic orders are tried wherever a moment survives, and the relaxation keeps the starting symmetry unless such an order lowers it. All this is at 0 K, for perfectly ordered crystals, without zero-point energy, spin–orbit coupling, a Hubbard U or long-range dispersion forces. VASP gives the energies, forces and stresses, and our own optimiser moves the atoms and the cell, with the stress corrected for the finite cutoff."}, "values": {"volume_Å3_per_atom": 29.58, "density_g_per_cm3": 6.09, "formation_energy_eV_per_atom": -0.221, "band_gap_eV": 0.0, "magnetic_order": "none"}, "structure": {"cell": {"a": 6.18, "c": 12.391}, "sites": [["Cu", "4a", 0, 0, 0], ["In", "4b", 0, 0, 0.5], ["Te", "8d", 0.213, 0.25, 0.125]], "relaxed_in": "PBEsol", "starting_structure": "a measured one from the Crystallography Open Database", "before_relaxation": {"space_group": "I-42d", "cell": {"a": 6.167, "c": 12.34}, "sites": [["Cu", "4a", 0, 0, 0], ["In", "4b", 0, 0, 0.5], ["Te", "8d", 0.225, 0.25, 0.125]]}}, "measured": ["Measured at an unlisted temperature: a = 6.167 Å and c = 12.340 Å (Hahn et al., Zeitschrift für anorganische und allgemeine Chemie 271, 153, 1953; COD 1542207). The relaxed volume is 0.8% larger. In the measured cell, the relaxed fractional coordinates put every atom within 0.08 Å of its measured place."], "notes_on_the_results": {"notes": ["Relaxed CuInTe₂: space group I-42d, 8 atoms in the primitive cell, 29.58 Å³ per atom, 6.09 g/cm³", "Neighbours: Cu has 4 Te at 2.55 Å [CuTe₄ tetrahedron, angles 105 to 112°]. In has 4 Te at 2.82 Å [InTe₄ tetrahedron]. Te has 2 Cu at 2.55 Å (118° apart) and 2 In at 2.82 Å.", "Formation energy: −0.221 eV per atom, from fcc Cu (space group Fm-3m), tetragonal In (space group I4/mmm) and trigonal Te (space group P3_121).", "Magnetism: no moments. No lower state came from starting with parallel spins.", "Band gap (PBEsol): none, or under 0.05 eV, as the valence and conduction bands touch or nearly do. The density of states at the Fermi level, averaged over about 0.1 eV, is under 0.02 per eV per atom."]}, "run_times": {"this_calculation": ["VASP, PBEsol single point, 4 runs (8 atoms): from 25 s (16 k-points, spin-polarised, light settings) to 49 s (200 k-points) on 16 vCPUs, summing to 2.5 min.", "The learned potential PET-OMat, finite-difference Hessian to precondition DFT's relaxation (8 atoms): 10 s on 4 vCPUs (AMD EPYC).", "VASP, PBEsol relaxation (8 atoms, 75 k-points, 3 steps): 60 s on 16 vCPUs (AMD EPYC).", "VASP, PBEsol single point with band energies (8 atoms, 200 k-points, bands at 253 k-points): 3.1 min on 16 vCPUs (Intel Xeon).", "Together these used 1.8 vCPU-hours."]}}